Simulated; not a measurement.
{"formula": "CdSe2O5", "space_group": "C2/c", "property": "infrared spectrum", "method": {"name": "r²SCAN, from the harmonic vibrations at Γ and the Born charges", "program": "dft", "known_error": "In our tests of r²SCAN on 200 measured infrared and Raman lines of 41 crystals, half of the frequencies were within 1.6% and nine in ten within 7%, soft ones worst, but no intensity was compared with a measurement."}, "notes": ["By symmetry, the optical modes are 11Ag + 13Bg, seen in Raman spectra alone; and 10Au + 11Bu, seen in infrared spectra alone.", "Only a few kinds of bond are examined in naming a mode's motion, so it may also stretch others.", "The lines are at their harmonic, transverse frequencies, and a negative one is imaginary. Stability away from Γ wasn't calculated. Intensities are areas, averaged over directions and for a mole of the formula as it's written. A relative one has the largest as 100, and is null where symmetry forbids the line. Brackets give the direction of the field that is absorbed. Only the main shares of the kinetic energy are given.", "The remaining notes are on the crystal's structure and ground state.", "The gap in r²SCAN is typically 20 to 30% too narrow, by our tests."], "caution": "Some of these results are doubtful; see the notes after them.", "structure": {"cell": {"a": 8.116, "b": 11.36, "c": 6.063, "beta": 119.63}, "sites": [["Cd", "4e", 0, 0.0869, 0.25], ["Se", "8f", 0.1449, 0.3576, 0.1197], ["O", "4e", 0, 0.4149, 0.25], ["O", "8f", 0.1596, 0.0657, 0.6826], ["O", "8f", 0.2002, 0.2212, 0.2302]], "relaxed_in": "r²SCAN", "starting_structure": "a measured one from the Crystallography Open Database"}, "values": {"infrared_active_lines": 21, "strongest_line_cm-1": 524, "its_intensity_km_per_mol": 1551, "total_intensity_km_per_mol": 4569, "highest_polar_longitudinal_frequency_cm-1": 912, "lines": [{"frequency_cm-1": -24, "symmetry": "Bu (⊥ b)", "relative_intensity": 2, "raman_active": false, "kinetic_energy": "O 74%", "motion": "bends Se₂O₅ groups"}, {"frequency_cm-1": 38, "symmetry": "Bg", "relative_intensity": null, "raman_active": true, "kinetic_energy": "O 58%, Cd 31%"}, {"frequency_cm-1": 58, "symmetry": "Bg", "relative_intensity": null, "raman_active": true, "kinetic_energy": "Se 52%, Cd 30%, O 18%", "motion": "shifts Se₂O₅ groups"}, {"frequency_cm-1": 74, "symmetry": "Ag", "relative_intensity": null, "raman_active": true, "kinetic_energy": "Cd 54%, Se 32%"}, {"frequency_cm-1": 75, "symmetry": "Bu (⊥ b)", "relative_intensity": 0, "raman_active": false, "kinetic_energy": "Se 52%, Cd 28%, O 20%"}, {"frequency_cm-1": 75, "symmetry": "Bg", "relative_intensity": null, "raman_active": true, "kinetic_energy": "O 56%, Se 26%, Cd 18%"}, {"frequency_cm-1": 80, "symmetry": "Au (∥ b)", "relative_intensity": 0, "raman_active": false, "kinetic_energy": "O 54%, Se 38%"}, {"frequency_cm-1": 100, "symmetry": "Bg", "relative_intensity": null, "raman_active": true, "kinetic_energy": "Cd 48%, Se 32%, O 19%"}, {"frequency_cm-1": 101, "symmetry": "Au (∥ b)", "relative_intensity": 4, "raman_active": false, "kinetic_energy": "O 46%, Cd 33%, Se 20%"}, {"frequency_cm-1": 107, "symmetry": "Bu (⊥ b)", "relative_intensity": 3, "raman_active": false, "kinetic_energy": "O 64%, Cd 27%"}, {"frequency_cm-1": 122, "symmetry": "Ag", "relative_intensity": null, "raman_active": true, "kinetic_energy": "Se 57%, O 32%"}, {"frequency_cm-1": 126, "symmetry": "Bg", "relative_intensity": null, "raman_active": true, "kinetic_energy": "Se 54%, O 36%", "motion": "turns Se₂O₅ groups"}, {"frequency_cm-1": 141, "symmetry": "Ag", "relative_intensity": null, "raman_active": true, "kinetic_energy": "O 50%, Se 40%"}, {"frequency_cm-1": 172, "symmetry": "Bu (⊥ b)", "relative_intensity": 5, "raman_active": false, "kinetic_energy": "Cd 44%, Se 42%"}, {"frequency_cm-1": 182, "symmetry": "Ag", "relative_intensity": null, "raman_active": true, "kinetic_energy": "O 47%, Se 38%", "motion": "bends Se₂O₅ groups"}, {"frequency_cm-1": 189, "symmetry": "Au (∥ b)", "relative_intensity": 0, "raman_active": false, "kinetic_energy": "Se 62%, O 33%", "motion": "bends Se₂O₅ groups"}, {"frequency_cm-1": 192, "symmetry": "Bg", "relative_intensity": null, "raman_active": true, "kinetic_energy": "Cd 44%, Se 41%"}, {"frequency_cm-1": 209, "symmetry": "Au (∥ b)", "relative_intensity": 6, "raman_active": false, "kinetic_energy": "O 75%, Cd 18%", "motion": "bends Se₂O₅ groups"}, {"frequency_cm-1": 218, "symmetry": "Bg", "relative_intensity": null, "raman_active": true, "kinetic_energy": "O 74%, Se 15%", "motion": "bends Se₂O₅ groups"}, {"frequency_cm-1": 224, "symmetry": "Ag", "relative_intensity": null, "raman_active": true, "kinetic_energy": "O 93%", "motion": "bends Se₂O₅ groups"}, {"frequency_cm-1": 226, "symmetry": "Bu (⊥ b)", "relative_intensity": 0, "raman_active": false, "kinetic_energy": "O 86%", "motion": "bends Se₂O₅ groups"}, {"frequency_cm-1": 237, "symmetry": "Bu (⊥ b)", "relative_intensity": 2, "raman_active": false, "kinetic_energy": "O 66%, Se 20%"}, {"frequency_cm-1": 262, "symmetry": "Bg", "relative_intensity": null, "raman_active": true, "kinetic_energy": "O 87%", "motion": "bends Se₂O₅ groups"}, {"frequency_cm-1": 268, "symmetry": "Ag", "relative_intensity": null, "raman_active": true, "kinetic_energy": "O 57%, Se 35%", "motion": "bends Se₂O₅ groups"}, {"frequency_cm-1": 282, "symmetry": "Au (∥ b)", "relative_intensity": 1, "raman_active": false, "kinetic_energy": "O 58%, Se 39%", "motion": "bends Se₂O₅ groups"}, {"frequency_cm-1": 327, "symmetry": "Bu (⊥ b)", "relative_intensity": 30, "raman_active": false, "kinetic_energy": "O 84%", "motion": "bends Se₂O₅ groups"}, {"frequency_cm-1": 346, "symmetry": "Bg", "relative_intensity": null, "raman_active": true, "kinetic_energy": "O 86%", "motion": "bends Se₂O₅ groups"}, {"frequency_cm-1": 370, "symmetry": "Au (∥ b)", "relative_intensity": 0, "raman_active": false, "kinetic_energy": "O 72%, Se 27%", "motion": "bends Se₂O₅ groups"}, {"frequency_cm-1": 380, "symmetry": "Ag", "relative_intensity": null, "raman_active": true, "kinetic_energy": "O 72%, Se 28%", "motion": "bends Se₂O₅ groups"}, {"frequency_cm-1": 417, "symmetry": "Au (∥ b)", "relative_intensity": 7, "raman_active": false, "kinetic_energy": "O 83%, Se 17%", "motion": "stretches Se–O symmetrically"}, {"frequency_cm-1": 422, "symmetry": "Ag", "relative_intensity": null, "raman_active": true, "kinetic_energy": "O 84%, Se 16%", "motion": "stretches Se–O symmetrically"}, {"frequency_cm-1": 425, "symmetry": "Bu (⊥ b)", "relative_intensity": 14, "raman_active": false, "kinetic_energy": "O 86%", "motion": "bends Se₂O₅ groups"}, {"frequency_cm-1": 429, "symmetry": "Ag", "relative_intensity": null, "raman_active": true, "kinetic_energy": "O 83%, Se 17%", "motion": "bends Se₂O₅ groups"}, {"frequency_cm-1": 446, "symmetry": "Bg", "relative_intensity": null, "raman_active": true, "kinetic_energy": "O 91%", "motion": "bends Se₂O₅ groups"}, {"frequency_cm-1": 473, "symmetry": "Au (∥ b)", "relative_intensity": 0, "raman_active": false, "kinetic_energy": "O 88%", "motion": "bends Se₂O₅ groups"}, {"frequency_cm-1": 524, "symmetry": "Bu (⊥ b)", "relative_intensity": 100, "raman_active": false, "kinetic_energy": "O 90%", "motion": "stretches Se–O antisymmetrically"}, {"frequency_cm-1": 557, "symmetry": "Bg", "relative_intensity": null, "raman_active": true, "kinetic_energy": "O 89%", "motion": "stretches Se–O antisymmetrically"}, {"frequency_cm-1": 760, "symmetry": "Au (∥ b)", "relative_intensity": 61, "raman_active": false, "kinetic_energy": "O 81%, Se 19%", "motion": "stretches Se–O antisymmetrically"}, {"frequency_cm-1": 766, "symmetry": "Bu (⊥ b)", "relative_intensity": 28, "raman_active": false, "kinetic_energy": "O 81%, Se 19%", "motion": "stretches Se–O antisymmetrically"}, {"frequency_cm-1": 793, "symmetry": "Ag", "relative_intensity": null, "raman_active": true, "kinetic_energy": "O 80%, Se 20%", "motion": "stretches Se–O antisymmetrically"}, {"frequency_cm-1": 794, "symmetry": "Bg", "relative_intensity": null, "raman_active": true, "kinetic_energy": "O 83%, Se 17%", "motion": "stretches Se–O antisymmetrically"}, {"frequency_cm-1": 846, "symmetry": "Bu (⊥ b)", "relative_intensity": 7, "raman_active": false, "kinetic_energy": "O 89%", "motion": "stretches Se–O"}, {"frequency_cm-1": 846, "symmetry": "Bg", "relative_intensity": null, "raman_active": true, "kinetic_energy": "O 89%", "motion": "stretches Se–O"}, {"frequency_cm-1": 868, "symmetry": "Au (∥ b)", "relative_intensity": 23, "raman_active": false, "kinetic_energy": "O 87%", "motion": "stretches Se–O"}, {"frequency_cm-1": 874, "symmetry": "Ag", "relative_intensity": null, "raman_active": true, "kinetic_energy": "O 88%", "motion": "stretches Se–O symmetrically"}]}, "ground_state": {"method": "r²SCAN", "program": "dft", "energy_above_hull_meV_per_atom": 0, "magnetic_order": "none"}, "notes_on_the_results": {"notes": ["The Born charges, as means over directions and each element's atoms, are 2.67 for Cd, 2.84 for Se and −1.67 for O. A line's dipole needn't follow from the mean Born charges, since their principal values run from 1.64 to 3.75 for Se and from −4.23 to −0.64 for O.", "The lowest vibration at Γ, at 24i cm⁻¹, is too near zero to tell whether the crystal would distort."]}, "run_times": {"this_property": ["r²SCAN DFPT Γ-point phonons, permittivity and Born charges with their ground state (16 atoms, 45 k-points, further k-points of its own for the field's response): 36 s on 16 vCPUs (AMD EPYC)."]}}